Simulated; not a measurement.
{"formula": "LiNbO3", "space_group": "C2/m", "property": "electric field gradients and quadrupole couplings", "method": {"name": "r²SCAN", "program": "dft", "known_error": "In our tests on 74 crystals, 83 quadrupole couplings of various elements lay typically 10% from the measured ones, and within 25% four times in five, though small ones can be far off."}, "notes": ["The gradients are for atoms at rest. Vzz is the tensor's principal value of largest size. A coupling is the size of eQVzz/h, for the isotope's tabulated quadrupole moment Q (Stone, IAEA, INDC(NDS)-0833, 2021). A site's number counts its element's sites in the structure's order.", "The remaining notes are on the crystal's structure and ground state.", "In a wide-gap oxide of Ti, V, Nb, Ta, Mo or W, the gap in r²SCAN is typically 0 to 15% below the measured edge of absorption, by our tests."], "caution": "Some of these results are doubtful; see the notes after them.", "structure": {"cell": {"a": 5.041, "b": 9.671, "c": 5.055, "beta": 101.52}, "sites": [["Li", "4g", 0, 0.1643, 0], ["Nb", "4h", 0, 0.344, 0.5], ["O", "4i", 0.3027, 0, 0.2977], ["O", "8j", 0.2434, 0.2917, 0.2637]], "relaxed_in": "r²SCAN", "starting_structure": "a calculated one from the Materials Project"}, "values": {"sites": {"Li": {"Vzz_1e21_V_per_m2": -0.095, "asymmetry": 0.97, "isotope": "7Li", "quadrupole_coupling_size_MHz": 0.092, "highest_NQR_line_MHz": 0.053}, "Nb": {"Vzz_1e21_V_per_m2": -3.95, "asymmetry": 0.07, "Vzz_axis": "at 16° to its shortest bond (to O)", "isotope": "93Nb", "quadrupole_coupling_size_MHz": 30.6, "highest_NQR_line_MHz": 5.1}, "O1": {"Vzz_1e21_V_per_m2": -1.18, "asymmetry": 0.7, "isotope": "17O", "quadrupole_coupling_size_MHz": 0.729, "highest_NQR_line_MHz": 0.203}, "O2": {"Vzz_1e21_V_per_m2": -0.81, "asymmetry": 0.55, "isotope": "17O", "quadrupole_coupling_size_MHz": 0.502, "highest_NQR_line_MHz": 0.143}}}, "measured": ["Measured on LiNbO3 (R3c): quadrupole coupling 0.0552 MHz (for Li, for ⁷Li).", "Measured on LiNbO3 (R3c): quadrupole coupling 22.02 MHz (for Nb, for ⁹³Nb)."], "ground_state": {"method": "r²SCAN", "program": "dft", "energy_above_hull_meV_per_atom": 60, "magnetic_order": "none"}, "notes_on_the_results": {"notes": ["By Löwdin's projections, Nb's d orbitals hold 3.04 electrons, and dxy + dx²−y² − (dxz + dyz)/2 − dz² is −0.05, with z along the axis of Vzz. These counts move charge from anions to cations, so they compare only between sites with like neighbours, and to about 0.03 electron. A positive imbalance makes Vzz more positive, but uneven p orbitals, which aren't counted, often outweigh it.", "Where the asymmetry is near 1, Vzz's sign and axis say little.", "The remaining notes are on the crystal's structure and ground state.", "The crystal lies 60 meV per atom above another structure of this formula, a measured one (COD 2101175) in space group R3c."]}, "run_times": {"this_property": ["r²SCAN single point with electric field gradients (10 atoms, 320 k-points): 16 s on 4 vCPUs (AMD EPYC).", "r²SCAN single point (10 atoms, 320 k-points): 21 s on 4 vCPUs (AMD EPYC).", "Together these used 2.5 vCPU-minutes."]}}